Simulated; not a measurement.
{"material": "A free film of polar orthorhombic (Pca2₁) Hf0.5Zr0.5O2 with (010) faces, 2 layers of cations thick, at its crystal's own lattice, with 2 × (H2O taken up) on each face of the cell", "series": ["A free film of polar orthorhombic (Pca2₁) Hf0.5Zr0.5O2 with (010) faces, 2 layers of cations thick, at its crystal's own lattice, with both faces ended alike. What changes is the ending.", "A free film of polar orthorhombic (Pca2₁) Hf0.5Zr0.5O2 with (010) faces, at its crystal's own lattice, with 2 × (H2O taken up) on each face of the cell. What changes is the thickness.", "A free film of a compound in the phase polar orthorhombic (Pca2₁) with (010) faces, 2 layers of cations thick, at its crystal's own lattice, with 2 × (H2O taken up) on each face of the cell. What changes is the compound.", "A free film of Hf0.5Zr0.5O2 with faces that come from the fluorite cube's {100}, 2 layers of cations thick, at its crystal's own lattice, with 2 × (H2O taken up) on each face of the cell. What changes is the phase and its face."], "method": "Plane-wave PAW DFT in VASP 6.6.1, with static nuclei and a 600 eV cutoff, on a neutral periodic film of Zr2Hf2O12H8 with 14 Å of vacuum and a dipole correction. It was cut from the crystal's r²SCAN+rVV10 structure (indexed on a cell of 5.248, 5.039 and 5.061 Å at 90.0°, 90.2° and 90.0°), with a face of 5.061 × 5.248 Å at 90.2°. Hf and Zr fill alternate planes, which cross the film. Energies are on a 2×2 k-mesh that is shifted off Γ. Levels are on a 2×2 one with Γ, which can miss a band's edge, and so are HSE06's energies, as differences from r²SCAN+rVV10's. One-shot HSE06 is HSE06's energy and levels on r²SCAN+rVV10's orbitals, without self-consistency. There is no vibrational energy, substrate or electrode. The learned potential PET-MAD, with an electrostatic term of ours, relaxed 543 arrangements of a face on 1 cut of the crystal, with the inside held, and then 48 whole films. It also relaxed 9 starts made from the forms that like films take at another thickness or strain, in a smaller cell or in a like compound, or from its own with Hf and Zr exchanged. With steps from PET-MAD, r²SCAN+rVV10 relaxed 7 structures, and this is the lowest that keeps the phase. The others ended -0.04, +0.05, +0.10, -0.11, -0.23 and -0.35 eV from it. No larger cell was searched, and no other phase unless this film or a like one fell into it. Every atom was free, with no symmetry. The other functionals' values are single points on that structure and on its crystal's. By our own marks, a film keeps its phase if at most a twentieth of its middle layers' bonds break, as few are new, and as vectors they lie within 0.35 Å of the crystal's on average. A bond that moves by over 1.2 Å counts as broken. Though they pass these marks, we count 2 of its relaxed structures as having left the phase, since the symmetry, within 0.2 Å and apart from any hydrogen, forbids a polarisation along the crystal's.", "known_errors": ["r²SCAN+rVV10's adsorption energies of water, with no vibrations, against 10 heats measured on oxides' powders: 39% off on average (our mark is 25%), and 10 are too large in size; the changes between them are 59% off (mark 50%), and 26 of 33 go the right way. This missed our marks.", "r²SCAN+rVV10's adsorption energies of water and ammonia, with no vibrations, against 6 from thermal desorption off single faces of TiO2 and MgO: 24% off on average (our mark is 25%), and 5 are too large in size; the changes between them are 40% off (mark 50%), and 6 of 6 go the right way. This met our marks.", "r²SCAN+rVV10's surface energies with water, against 7 measured on powders: 62% off on average (our mark is 25%), and 0 are too large in size; the changes between them are 92% off (mark 50%), and 13 of 17 go the right way. This missed our marks.", "The crystals' ionisation energies in HSE06, one-shot or self-consistent, against 9 from photoemission on oxides and GaN: 7% off on average (our mark is 10%), and 3 are too large in size; the changes between them are 71% off (mark 50%), and 24 of 27 go the right way. This missed our marks.", "A search with twice the effort, from another seed, found a lower form, by over 0.02 J/m², in 3 of 34 films with an ending or moved ions that keep their phase. The largest gain was 0.09 J/m², or 8% of their mean surface energy.", "The records give the forms so found, but a film with no such start may have missed as much.", "With hydrogen on the faces, the levels depend on which of several nearly tied arrangements is lowest. In 33 of our first 94 watered films with several forms, those within 0.1 eV of each other differed by over 0.5 eV in the vacuum's step, and by up to 1.9 eV, or 30% of an ionisation energy.", "In PBEsol, Quantum ESPRESSO's energies for each area differ from VASP's by 1.1% on average, in 82 of our bare films.", "On average over the 306 of our bare Hf0.5Zr0.5O2 films that had both, one-shot HSE06 differs from self-consistent HSE06 by 0.2% in the energy for each area, +0.05 eV (+0.6%) in the ionisation energy and +0.13 eV (+2.4%) in the gap."], "doubts": ["Some of these results are doubtful; see the notes after them."], "thickness_at_the_crystal's_density_nm": 0.5, "r²SCAN+rVV10_phase": "Of the 16 bonds that its middle has as cut, it has broken 0, and it has made 0 new. As vectors they lie 0.07 Å from the crystal's. The coordination there is 6.7. So it keeps its phase. It is only metastable, as another film that was found lies 0.35 eV a cell (89 meV per cation) lower in r²SCAN+rVV10, at the same lattice. Of the 12 bonds that that one's middle has as cut, it has broken 2, and it has made 2 new. As vectors they lie 0.79 Å from the crystal's. The coordination there is 6.7. So it has left its phase, as it was cut.", "energies": {"about": "The film's energy over that of its crystal and the gases, for the area of its two faces, so it's their mean. The cell takes up 4 H2O, as free molecules at 0 K.", "surface_energy_J_per_m2": {"r²SCAN+rVV10": -0.094, "r²SCAN": -0.129, "PBEsol": -0.145, "LDA": -0.43, "one-shot HSE06": -0.021, "HSE06": -0.026}, "the_compound's_usual_phase": "monoclinic (P2₁/c)", "the_film's_energy_over_that_phase's_crystal_and_the_gases_meV_per_cation": {"r²SCAN+rVV10": -39.5, "r²SCAN": -52.6, "PBEsol": -64.8, "LDA": -312.9, "one-shot HSE06": 48.4, "HSE06": 44.7}, "its_own_crystal's_part_of_that_meV_per_cation": {"r²SCAN+rVV10": 38.7, "r²SCAN": 54.6, "PBEsol": 55.2, "LDA": 43.3, "one-shot HSE06": 66.1, "HSE06": 66.5}, "coverage": "7.53 × (H2O taken up) per nm²", "energy_of_the_change_from_the_bare_film_eV": {"for": "each (H2O taken up)", "r²SCAN+rVV10": -1.788, "r²SCAN": -1.629, "PBEsol": -1.512, "LDA": -1.929, "one-shot HSE06": -1.422, "HSE06": -1.422, "methods_agree_on_the_sign": "yes"}}, "r²SCAN+rVV10_stress": {"about": "The film's stress beyond its crystal's, as the mean of its two faces. It's positive where a face would shrink, and x is along the cell's first axis.", "surface_stress_N_per_m": {"xx": -0.95, "yy": -1.7, "xy": -0.1}}, "levels_eV": {"the_top's_vacuum_over_the_bottom's": {"r²SCAN+rVV10": 0.0, "r²SCAN": 0.0, "PBEsol": 0.0, "LDA": 0.0, "HSE06": 0.0}, "about_the_edges": "Against the vacuum beside each face. The film's own edges are its last filled and first empty levels, wherever in the film they lie. The crystal's edges are those of the bulk, placed by the mean potential at the middle layers' cations, so they leave out surface states and confinement.", "the_film's_own_edges": {"r²SCAN+rVV10": {"top": {"ionisation_energy": 7.15, "electron_affinity": 2.06}, "bottom": {"ionisation_energy": 7.15, "electron_affinity": 2.06}, "gap": 5.09}, "one-shot HSE06": {"top": {"ionisation_energy": 8.01, "electron_affinity": 1.56}, "bottom": {"ionisation_energy": 8.01, "electron_affinity": 1.56}, "gap": 6.45}, "HSE06": {"top": {"ionisation_energy": 8.0, "electron_affinity": 1.68}, "bottom": {"ionisation_energy": 8.0, "electron_affinity": 1.68}, "gap": 6.32}}, "the_crystal's_edges": {"r²SCAN+rVV10": {"top": {"ionisation_energy": 7.01, "electron_affinity": 2.43}, "bottom": {"ionisation_energy": 7.01, "electron_affinity": 2.43}, "gap": 4.57}, "one-shot HSE06": {"top": {"ionisation_energy": 7.76, "electron_affinity": 1.97}, "bottom": {"ionisation_energy": 7.76, "electron_affinity": 1.97}, "gap": 5.8}, "HSE06": {"top": {"ionisation_energy": 7.79, "electron_affinity": 2.08}, "bottom": {"ionisation_energy": 7.79, "electron_affinity": 2.08}, "gap": 5.71}}, "change_in_the_crystal's_ionisation_energy_from_the_bare_film_as_the_faces'_mean": {"r²SCAN+rVV10": -0.35, "one-shot HSE06": -0.36, "HSE06": -0.33, "methods_agree_on_the_sign": "yes"}}, "r²SCAN+rVV10_structure": {"about": "Coordinations are Hoppe's effective ones, with their weighted bond lengths. An anion's charge is Bader's, with its hydrogens'. A face's anions are those down to 1.2 Å under its outer layer of cations.", "space_group_within_0.05_A": "Pc", "its_cut_leaves_two_like_faces": true, "the_crystal": {"coordination": 6.8, "bond_A": 2.139, "bader_charge_e": 2.67, "anions": ["4 O on 3 cations at 2.11 Å, -1.33 e", "4 O on 4 cations at 2.18 Å, -1.34 e"]}, "layers_of_cations_from_the_top": {"coordination": [6.7, 6.7], "bond_A": [2.13, 2.13], "bader_charge_e": [2.68, 2.68]}, "spacings_between_them_A": [2.314], "their_changes_from_the_crystal's_percent": [-1.3], "each_face's_anions_and_any_foreign_ones_inside": {"top": ["2 O on 4 cations at 2.17 Å, -1.34 e", "2 OH on 1 cation at 2.00 Å, -0.66 e", "2 OH on 2 cations at 2.16 Å, -0.68 e"], "bottom": ["2 O on 4 cations at 2.17 Å, -1.34 e", "2 OH on 1 cation at 2.00 Å, -0.66 e", "2 OH on 2 cations at 2.16 Å, -0.68 e"]}, "cell_A": [[5.061, 0.0, 0.0], [-0.019, 5.248, 0.0], [0.0, 0.0, 20.4]], "fractional_positions": {"H": "0.5262 0.1899 0.6579; 0.0321 0.2977 0.6578; 0.1605 0.8978 0.6459; 0.6563 0.5804 0.6450; 0.6561 0.0804 0.3550; 0.1602 0.3974 0.3540; 0.0318 0.7977 0.3421; 0.5258 0.6899 0.3421", "O": "0.6988 0.1193 0.6466; 0.2026 0.3683 0.6451; 0.1337 0.8694 0.5998; 0.6308 0.6149 0.5991; 0.9989 0.2425 0.5103; 0.4958 0.2498 0.5101; 0.4958 0.7498 0.4899; 0.9989 0.7425 0.4897; 0.6306 0.1149 0.4009; 0.1336 0.3694 0.4001; 0.2023 0.8684 0.3549; 0.6984 0.6193 0.3533", "Zr": "0.7474 0.9721 0.5572; 0.7474 0.4721 0.4427", "Hf": "0.2487 0.5205 0.5562; 0.2486 0.0205 0.4438"}}, "notes_on_the_results": {"doubts": ["Any faces with which it leaves its phase are passed over, so its faces needn't be those that it has at other thicknesses.", "The bare film that its change counts from is only metastable, 0.45 J/m² over one that has left the phase, in r²SCAN+rVV10.", "It's so thin that its middle lacks one of the crystal's sorts of anion, so our marks don't show whether it keeps the crystal's polarisation, and no shift is given.", "No barrier towards the lower film was calculated, so this one may only rest on a shoulder on the way there."]}, "run_times": ["a crystal's r²SCAN+rVV10 relaxation in VASP, with steps from PET-MAD, 5 runs (12 to 24 atoms): 246 to 776 s each on 16 vCPUs (AMD EPYC, Intel Xeon).", "a search of the faces with the learned potential PET-MAD, 5 runs (12 to 24 atoms): 69 to 232 s each on 16 vCPUs (AMD EPYC, Intel Xeon).", "a film's r²SCAN+rVV10 relaxation in VASP, with steps from PET-MAD, 15 runs (12 atoms): 153 to 1,938 s each on 8 vCPUs (AMD EPYC, Intel Xeon).", "a film's r²SCAN+rVV10 relaxation in VASP, with steps from PET-MAD, 7 runs (24 atoms): 91 to 273 s each on 16 vCPUs (AMD EPYC, Intel Xeon).", "relaxations with the learned potential PET-MAD, 11 runs (12 to 24 atoms): 15 to 36 s each on 8 vCPUs (AMD EPYC, Intel Xeon).", "a film's single points in VASP, in r²SCAN+rVV10, r²SCAN, PBEsol and the LDA, with Bader's charges by critic2 (24 atoms): 179 s on 16 vCPUs (Intel Xeon).", "a film's one-shot HSE06 single point in VASP, after one in r²SCAN+rVV10, 2 runs (12 to 24 atoms): 126 to 224 s each on 16 vCPUs (AMD EPYC).", "a film's HSE06 single point in VASP, after one in r²SCAN+rVV10, 2 runs (12 to 24 atoms): 278 to 640 s each on 16 vCPUs (AMD EPYC, Intel Xeon).", "a crystal's single points in VASP, in r²SCAN+rVV10, r²SCAN, PBEsol and the LDA, with Bader's charges by critic2 (12 atoms): 218 s on 8 vCPUs (AMD EPYC).", "a crystal's one-shot HSE06 single point in VASP, after one in r²SCAN+rVV10, 3 runs (12 atoms): 122 to 210 s each on 8 vCPUs (AMD EPYC).", "a crystal's HSE06 single point in VASP, after one in r²SCAN+rVV10 (12 atoms): 890 s on 16 vCPUs (AMD EPYC).", "a crystal's single points in VASP, in r²SCAN+rVV10, r²SCAN, PBEsol and the LDA, with Bader's charges by critic2, 2 runs (12 atoms): 169 to 322 s each on 16 vCPUs (AMD EPYC).", "a crystal's HSE06 single point in VASP, after one in r²SCAN+rVV10, 2 runs (12 atoms): 929 to 1,161 s each on 32 vCPUs (AMD EPYC).", "a film's single points in VASP, in r²SCAN+rVV10, r²SCAN, PBEsol and the LDA, with Bader's charges by critic2 (12 atoms): 188 s on 8 vCPUs (AMD EPYC).", "a molecule's r²SCAN+rVV10 relaxation in VASP, and its single points in the other functionals (3 atoms): 457 s on 16 vCPUs (AMD EPYC)."]}